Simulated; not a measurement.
{"formula": "Ca2CuSn", "space_group": "P4/mmm", "property": "plasma frequency and Fermi velocity", "method": {"name": "r²SCAN", "program": "The DFT code and BoltzTraP2 26.3.1", "known_error": "In our tests on 28 metals, its plasma frequencies missed the measured ones by 13% in the median and were mostly too high, most of all in the magnets Fe and FeSn, at 1.7 and 2.6 times the measured."}, "notes": ["BoltzTraP2 interpolated the bands from 1240 irreducible k-points. The sums over the Fermi surface are at 300 K, without spin–orbit coupling. The plasma frequency is Drude's, unscreened. All electrons are taken to have one mean free path λ, which isn't calculated. Correlations that make electrons heavier are left out."], "values": {"plasma_frequency_eV": 5.42, "rms_fermi_velocity_1e5_m_per_s": 8.09, "resistivity_times_mean_free_path_1e-16_ohm_m2": 14.7, "lowest_plasma_frequency_eV": 3.19, "highest_plasma_frequency_eV": 6.24, "resistivity_times_mean_free_path_along_best_axis_1e-16_ohm_m2": 11.0, "resistivity_times_mean_free_path_along_worst_axis_1e-16_ohm_m2": 44.9}, "structure": {"cell": {"a": 3.566, "c": 7.84}, "sites": [["Ca", "2g", 0, 0, 0.2261], ["Cu", "1c", 0.5, 0.5, 0], ["Sn", "1d", 0.5, 0.5, 0.5]], "relaxed_in": "r²SCAN", "starting_structure": "a calculated one from the Alexandria database"}, "ground_state": {"method": "r²SCAN", "program": "dft", "energy_above_hull_meV_per_atom": 215, "magnetic_order": "none"}, "notes_on_the_results": {"notes": ["The plasma frequency is 6.24 eV in the ab plane and 3.19 along c, with a root mean square of 5.42. On their own k-mesh, these sums have 0.43 states per eV and atom at the Fermi level.", "The resistivity times λ is 11.0 × 10⁻¹⁶ Ω m² in the ab plane and 44.9 along c, with a harmonic mean of 14.7.", "The remaining notes are on the crystal's structure and ground state.", "Another structure of this formula, one built by analogy with a form of Ca₂AgSn, in space group Fm-3m, lies 35 meV per atom below the crystal."]}, "run_times": {"this_property": ["r²SCAN single point with band energies, 6 runs (4 atoms, 432 k-points): from 16 s (bands at 320 k-points) to 27 s (bands at 195 k-points) on 4 vCPUs (Intel Xeon), summing to 2.0 min.", "r²SCAN single point with band energies (4 atoms, 432 k-points, bands at 1,240 k-points): 12 s on 16 vCPUs (Intel Xeon).", "BoltzTraP2, band interpolation and Boltzmann transport, 4 runs (4 atoms, 4 bands): from 12 s (195 irreducible k-points) to 18 s (1,240 irreducible k-points) on 4 vCPUs (AMD EPYC), summing to 62 s.", "Together these used 15 vCPU-minutes."]}}